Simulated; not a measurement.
{"material": "amorphous Ge₂₈Sb₁₆Te₂₉Se₂₇", "nominal_atomic_percent": {"Ge": 28.0, "Sb": 16.0, "Se": 27.0, "Te": 29.0}, "how_its_cells_were_made": "A learned potential (a NEP) cooled 6 melts of about 100 atoms (starting temperature 1200 K) at 0.7 K/ps, under 0.3 GPa, and another, PET-MAD, annealed them. VASP, in r²SCAN+rVV10 without spin, then relaxed each glass's atoms and volume at 0 K. The melts were cooled under a load, which was chosen to bring six trial glasses near their measured densities. So fast a quench leaves more disorder than a real glass has, and the composition may really crystallise or unmix.", "cell": "Number 2 of 6. One cell's values scatter about the glass's.", "atoms_in_the_cell": {"Ge": 28, "Sb": 16, "Se": 27, "Te": 29}, "structure": {"method": "A learned potential's quench, last relaxed in r²SCAN+rVV10 by our DFT code.", "cubic_cell_side_angstrom": 14.612, "positions_angstrom": {"Ge": [[1.03, 2.8, 14.18], [12.14, 4.14, 13.69], [6.47, 10.48, 1.03], [2.8, 2.09, 11.2], [3.12, 8.66, 0.29], [0.47, 7.08, 6.13], [2.37, 13.72, 9.07], [5.77, 0.14, 10.41], [9.99, 11.95, 3.53], [11.51, 9.8, 0.76], [3.36, 10.2, 12.83], [11.47, 1.06, 5.01], [10.51, 7.41, 0.33], [7.13, 9.22, 12.58], [1.31, 5.63, 11.21], [12.43, 3.1, 11.36], [3.21, 9.68, 7.02], [7.23, 8.34, 6.62], [9.55, 14.4, 6.01], [10.25, 8.71, 4.22], [3.58, 6.12, 5.02], [4.84, 6.66, 1.03], [1.49, 9.11, 9.33], [3.69, 3.15, 9.01], [3.28, 12.22, 1.38], [5.57, 8.85, 9.56], [13.11, 7.71, 11.97], [7.09, 4.96, 4.38]], "Sb": [[8.55, 5.25, 12.33], [12.37, 10.06, 9.75], [14.37, 4.06, 4.56], [12.81, 13.55, 11.71], [13.79, 10.32, 14.06], [11.43, 14.28, 0.74], [6.43, 11.94, 8.05], [3.81, 2.79, 3.26], [0.43, 0.23, 2.82], [3.36, 13.23, 5.14], [10.62, 5.94, 6.15], [12.46, 12.07, 7.65], [7.6, 1.55, 2.83], [9.13, 1.12, 10.08], [4.84, 2.52, 13.91], [6.1, 14.51, 14.17]], "Se": [[2.15, 8.35, 4.99], [9.95, 6.41, 3.64], [2.94, 5.45, 9.52], [5.59, 11.17, 13.36], [10.51, 8.55, 6.59], [2.31, 12.21, 13.86], [2.73, 1.47, 0.58], [1.59, 12.41, 3.19], [1.17, 4.83, 6.62], [1.18, 7.97, 11.65], [7.8, 9.39, 8.93], [5.41, 7.68, 11.56], [0.55, 1.79, 12.08], [12.84, 13.95, 4.02], [8.07, 13.77, 4.25], [8.37, 0.65, 0.54], [13.36, 6.61, 4.57], [6.98, 8.1, 0.26], [0.14, 11.05, 10.18], [6.79, 2.24, 10.86], [4.47, 10.98, 9.57], [8.41, 10.01, 3.57], [4.84, 7.67, 7.61], [4.14, 10.04, 2.04], [3.78, 14.49, 11.71], [11.09, 0.52, 12.86], [14.2, 8.2, 7.98]], "Te": [[10.98, 11.4, 11.78], [8.26, 1.53, 7.42], [5.15, 3.46, 5.65], [10.16, 2.71, 3.44], [2.07, 5.12, 13.66], [13.15, 6.49, 14.46], [1.4, 1.7, 8.72], [12.7, 2.69, 6.57], [9.84, 11.91, 0.64], [13.45, 5.4, 10.36], [9.75, 11.95, 6.87], [2.3, 5.15, 2.76], [4.78, 14.47, 7.92], [5.12, 13.97, 2.15], [1.36, 12.44, 6.87], [7.86, 5.67, 6.99], [12.16, 14.49, 9.04], [5.68, 7.25, 3.63], [10.08, 4.09, 10.24], [5.16, 10.93, 5.46], [13.47, 2.8, 1.01], [1.75, 1.51, 4.98], [10.06, 7.65, 12.24], [0.71, 8.96, 1.39], [13.94, 13.1, 0.22], [6.25, 3.94, 1.29], [9.69, 4.06, 14.57], [7.71, 13.06, 10.68], [12.36, 9.88, 3.28]]}}, "density": {"method": "The volume that VASP's r²SCAN+rVV10 gave after the learned potential's quench.", "known_error": "It was about 4% under the measured density in 32 chalcogenide glasses and films.", "g_per_cm3": 5.22}, "thermal_conductivity": {"method": "Calculated by the harmonic theory of Allen and Feldman, in r²SCAN+rVV10 without spin, by our plane-wave PAW DFT code. That relaxed the cell's atoms again at its volume, to 0.003 eV/Å, and found its force constants by perturbation theory, at 300 eV and Γ. They were interpolated to 4×4×4 wavevectors. The long-ranged forces of the Born charges are left out in this cell, and the levels there are smeared by 0.05 eV. A mode's diffusivity sums its couplings to the others by the heat flux, and we gave that sum's delta function a Gaussian's standard deviation of 0.33 meV, which is four spacings of the lower half of the modes. The modes have Bose–Einstein statistics, and the structure is frozen at every temperature. Anharmonicity, the long free paths of sound waves, any electrons' heat and a film's interfaces are left out.", "known_error": "It usually reads low, and it failed its check on changes. For about 35 chalcogenide glasses and films at room temperature, it gave a median of about 0.75 of the measured value, and 0.6 to 1.15 for eight in ten. Most bulk selenides read about 0.7, as did Ge₂Sb₂Te₅, the best-measured film, while one laboratory's films and two Te-rich glasses mostly read high. It followed the changes among bulk Ge–Ga–Se glasses, but among like tellurides it did worse than assuming none. Other temperatures are unchecked, and many such glasses soften or crystallise below 600 K.", "at_300_k_w_per_m_k": 0.141, "along_x_y_and_z_at_300_k_w_per_m_k": [0.148, 0.147, 0.127], "by_temperature_w_per_m_k": {"100 K": 0.13, "150 K": 0.136, "200 K": 0.139, "250 K": 0.14, "300 K": 0.141, "400 K": 0.141, "500 K": 0.141, "600 K": 0.142}, "notes_on_the_results": {"cautions": ["Its response to a field was very uneven, or off by over 10% by the program's estimate, so it was run again without the field."]}}, "run_times": ["r²SCAN+rVV10 relaxation, perturbation theory with a field and Allen–Feldman sums in our DFT code (100 atoms): 1,131 s on 16 vCPUs (AMD EPYC).", "r²SCAN+rVV10 relaxation, perturbation theory and Allen–Feldman sums in our DFT code (100 atoms): 1,037 s on 16 vCPUs (AMD EPYC)."]}